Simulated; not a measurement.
{"series": "on hydroxylated monoclinic HfO₂(001), with 7.6 bridging OH per nm²: MoO₂Cl₂ loses one Cl after another, the first as it arrives from the gas", "what_changes": "the number of ligands already lost", "about": "These values are gathered from the members' own records, and the series may have further members that aren't given here. A pair of members is compared in the methods that have both. The methods disagree on it if two put it in opposite orders, each by more than any stated margin, and it's otherwise too close to tell if one is within that margin. Signs are counted likewise. A percentage is null where the mean size is within the margin. Agreement between methods doesn't show that they're right.", "quantities": [{"quantity": "the reaction energy, in eV", "methods_and_checks": ["Plane-wave PAW DFT on slabs in the DFT code, with no zero-point terms. A learned potential proposed the structures, r²SCAN+rVV10 converged them, and any other method is a single point on those. This sort of step missed our check against measurements. Against 4 measured apparent activation energies, of silanes with silica's OH and of water with Al–CH₃, with zero-point terms added, r²SCAN+rVV10 was off by 0.27 eV on average (31% of their mean size), and too low in 2. On the same structures the error was 0.26 eV (30%) in HSE06-D3(BJ), 0.28 eV (33%) in rev-vdW-DF2, 0.48 eV (56%) in RPBE. Of 5 differences over 0.3 eV between those cases, r²SCAN+rVV10 had the right sign in 3, and was off by 0.45 eV (55%) on average. One reference was measured in supercritical CO₂, and one is our slope through two measured rates. No barrier of a metal precursor, or on a nitride, was checked. As a rough test of energies, one molecule's ligand exchanges in r²SCAN+rVV10 released this share of a whole cycle's measured heat, which includes the film's condensation: 72% for Al₂O₃. RPBE has no dispersion term, so can put a state that dispersion binds, as it does a large adsorbed molecule, far too high. The methods' agreement is therefore also counted without it."], "members": [{"member": "0", "note": "Its own record lists a doubt.", "r²SCAN+rVV10": -1.43, "HSE06-D3(BJ)": -1.46, "rev-vdW-DF2": -1.16, "RPBE": 0.0, "ωB97M-V": -1.54}, {"member": "1", "note": "Its own record lists a doubt.", "r²SCAN+rVV10": 1.33, "HSE06-D3(BJ)": 1.28, "rev-vdW-DF2": 1.19, "RPBE": 0.68, "ωB97M-V": 1.4}], "agreement": {"margin": 0.03, "all methods but RPBE": {"on_each_member's_sign": {"agree": 2, "disagree": 0}, "on_each_pair's_order": {"agree": 1, "disagree": 0}}, "all methods": {"on_each_member's_sign": {"agree": 1, "disagree": 0, "too_close_to_tell": 1}, "on_each_pair's_order": {"agree": 1, "disagree": 0}}, "HSE06-D3(BJ) against r²SCAN+rVV10": {"on_each_member's_sign": {"agree": 2, "disagree": 0}, "on_each_pair's_order": {"agree": 1, "disagree": 0}, "mean_difference": -0.04, "mean_absolute_difference_as_percent_of_the_mean_size": 2.9, "mean_absolute_difference_in_changes_between_members_as_percent_of_their_mean_size": 0.7}, "rev-vdW-DF2 against r²SCAN+rVV10": {"on_each_member's_sign": {"agree": 2, "disagree": 0}, "on_each_pair's_order": {"agree": 1, "disagree": 0}, "mean_difference": 0.065, "mean_absolute_difference_as_percent_of_the_mean_size": 14.9, "mean_absolute_difference_in_changes_between_members_as_percent_of_their_mean_size": 14.9}, "ωB97M-V against r²SCAN+rVV10": {"on_each_member's_sign": {"agree": 2, "disagree": 0}, "on_each_pair's_order": {"agree": 1, "disagree": 0}, "mean_difference": -0.02, "mean_absolute_difference_as_percent_of_the_mean_size": 6.5, "mean_absolute_difference_in_changes_between_members_as_percent_of_their_mean_size": 6.5}, "RPBE against r²SCAN+rVV10": {"on_each_member's_sign": {"agree": 1, "disagree": 0, "too_close_to_tell": 1}, "on_each_pair's_order": {"agree": 1, "disagree": 0}, "mean_difference": 0.39, "mean_absolute_difference_as_percent_of_the_mean_size": 75.4, "mean_absolute_difference_in_changes_between_members_as_percent_of_their_mean_size": 75.4}}}]}